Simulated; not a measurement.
{"step": "CH3NH2* → CH3* + NH2*", "face": "C54-TiSi₂(111)", "about": "Part of a network of reactions for the thermal atomic layer deposition of TiSi2 on itself. The slab was cut from the crystal at rev-vdW-DF2's lattice (a = 4.805, b = 8.267, c = 8.541 Å), and is 6.9 Å thick, with its lowest 42% of atoms held and Si outermost. In rev-vdW-DF2 it had the lowest surface energy of 26 endings of 9 low-index faces that aren't polar, each in its smallest cell, at chemical potentials midway between those of the film's equilibria with its two neighbouring solids. In rev-vdW-DF2's tests of this slab with Cl, CO and an adatom, a finer k-mesh than the energies' moved an energy of adsorption by up to 0.01 eV (1.1%), a wider cell (where the site was the same) by 0.006 eV (0.5%), and more held layers by 0.04 eV (3.5%), where the percentages are of those energies' mean size. The film is taken to be this form of the crystal, though it may grow in another, or be amorphous.", "method": "Plane-wave PAW DFT in our DFT code. rev-vdW-DF2 made the structures and vibrations, from starts that learned potentials proposed, and r²SCAN+rVV10, optB88-vdW and RPBE are single points on those structures. optB88-vdW is close kin to rev-vdW-DF2, so their agreement shows little, and RPBE has no dispersion, so it binds large fragments too weakly. A star marks what is adsorbed. Each fragment is alone in its cell on a clean face, where a film that grows is crowded and rough. Energies are electronic, with no zero-point energy unless they say so. The slab is Ti24Si48, with its lowest 30 atoms held, in a cell of 1.36 nm² by 25 Å, with a dipole correction. Its k-mesh is 2×2 shifted for structures and 3×3 for energies, which are extrapolated from a Gaussian smearing of 0.2 eV. Each energy had a search for lower electronic states. rev-vdW-DF2's also tested for a magnet, and the other methods have spin only where it found one. Wavenumbers are with the slab held still, so by the reduced mass the stretch of a bond to one of its atoms is too low, by up to about half where that atom is much the lighter. Reactants and products are each at their lowest found, and apart, from runs that aren't among those timed here. Free molecules and solids were relaxed in rev-vdW-DF2 too, in cells and meshes of their own, and each method has one cutoff for them and the slab. Atoms count as bonded within 1.22 times the sum of their covalent radii plus 0.1 Å, and hollows of different stacking aren't told apart.", "search": "The learned potential PET-MAD began 18 scans and 40 guesses with the bonds half made, and refined the lowest, which it also tried at 24 other places. Another learned potential climbed from 32 copies of the lowest tops. DFT tried 3 of the lowest paths, and a lower one may exist. Moves between sites and conformers are taken to be faster than the step. One calculator jumped between all these structures, which is the likely cause of any warning on its trajectory's energy.", "known_errors": ["Against 15 barriers of small molecules on Ru, Rh, Ir and NiAl, derived from measurements (three are those of functionals that match molecular beams, one of them RPBE), the mean absolute error was 0.41 eV (46% of the mean size) in rev-vdW-DF2, 0.50 (55%) in r²SCAN+rVV10, 0.35 (39%) in optB88-vdW and 0.16 (18%) in RPBE. On average rev-vdW-DF2 put the 7 from the gas 0.56 eV (77%) too low, the 5 splittings on the surface 0.29 eV (31%) too low and the 3 recombinations 0.28 eV (22%) too high. In rev-vdW-DF2, 29 differences between them of over 0.2 eV (0.87 on average) were 58% off, and 86% had the right sign. So rev-vdW-DF2 missed our pass mark (0.2 eV and 25%, with differences under 50% off and 85% right in sign). RPBE met it. Trends between faces are barely tested. No measured case had a halogen, a precursor or a large ligand, or was on Mo or a silicide.", "A random 162 steps were searched again on PET-MAD alone, about three times as hard and from another seed. In rev-vdW-DF2 its top was over 0.1 eV lower (about 14% of a typical barrier) in 24, and that much higher in 11. Only 10 of the lower ones were converged saddles that lead to the products, and those were at most 0.5 eV lower.", "As a test of the program alone, VASP made r²SCAN+rVV10 single points on the same structures for 1099 steps of smaller fragments without spin. Its barriers differed from our DFT code's by a mean 0.004 eV (0.6% of their mean size), and by at most 0.03."], "outcome": "The top is a saddle that was converged on DFT's forces, with a negative curvature along its mode. DFT relaxations from its two sides gave the structures before and after it. Those could stop at 0.05 eV/Å, so either may be a shelf and no true minimum.", "top_above_the_reactants_eV": {"rev-vdW-DF2": 1.83, "r²SCAN+rVV10": 1.99, "optB88-vdW": 1.79, "RPBE": 1.75, "range": "0.24 eV, 13% of their mean size (0.20 eV without RPBE)"}, "top_above_the_free_molecule_eV": {"rev-vdW-DF2": 0.97, "r²SCAN+rVV10": 1.06, "optB88-vdW": 0.92, "RPBE": 1.52, "range": "0.60 eV, 54% of their mean size (0.14 eV without RPBE)", "signs": "agree"}, "reaction_energy_eV": {"rev-vdW-DF2": -0.67, "r²SCAN+rVV10": -0.79, "optB88-vdW": -0.63, "RPBE": -0.6, "range": "0.19 eV, 28% of their mean size (0.16 eV without RPBE)", "signs": "agree"}, "rates": {"about": "By transition-state theory, at kT/h over the highest in free energy of the top and the two sides, with no tunnelling, diffusion or count of equivalent paths. Where two fragments meet, a constant is per site, and is to be multiplied by both coverages. The adsorbate's atoms vibrate harmonically on a rigid slab, with imaginary modes and those under 50 cm⁻¹ raised to that, which understates the entropy of what is loosely bound.", "°C": [200, 300, 400], "forward": {"rev-vdW-DF2_zero_point_change_to_the_top_eV": -0.17, "rev-vdW-DF2_prefactor_over_the_top_at_300_°C_per_s": "1.2e+13", "log10_rate_constant_per_s": {"rev-vdW-DF2": [-4.8, -1.5, 0.7], "r²SCAN+rVV10": [-6.5, -2.9, -0.5], "optB88-vdW": [-4.3, -1.2, 1.0], "RPBE": [-3.9, -0.8, 1.3], "range": [2.6, 2.1, 1.8], "range_without_RPBE": [2.2, 1.7, 1.5]}}, "backward": {"rev-vdW-DF2_zero_point_change_to_the_top_eV": -0.03, "rev-vdW-DF2_prefactor_over_the_top_at_300_°C_per_s": "2.1e+13", "log10_rate_constant_per_s": {"rev-vdW-DF2": [-13.0, -8.4, -5.1], "r²SCAN+rVV10": [-16.0, -10.8, -7.1], "optB88-vdW": [-12.2, -7.7, -4.5], "RPBE": [-11.5, -7.1, -4.0], "range": [4.5, 3.7, 3.1], "range_without_RPBE": [3.8, 3.1, 2.6]}}, "from_the_gas": {"about": "Of an ideal gas that is trapped at every collision, and then either leaves or takes this step, on 15 sites a nm².", "collisions_per_site_and_s_at_10_Pa": [14000.0, 13000.0, 12000.0], "log10_chance_per_collision": {"rev-vdW-DF2": [-13.5, -11.7, -10.3], "r²SCAN+rVV10": [-14.4, -12.4, -11.0], "optB88-vdW": [-13.0, -11.2, -10.0], "RPBE": [-19.4, -16.5, -14.5], "range": [6.4, 5.3, 4.5], "range_without_RPBE": [1.4, 1.2, 1.0]}}}, "in_rev-vdW-DF2": {"apart": {"CH3NH2*": "N to 1 Ti", "CH3*": "C to 1 Si", "NH2*": "N to 1 Si and 1 Ti"}, "along_the_path": {"before": {"eV_against_the_top_on_the_structures_mesh": -1.75, "parting_C1–N5_Å": 1.49, "bonded": "N to 1 Si"}, "top": {"eV_against_the_top_on_the_structures_mesh": 0.0, "parting_C1–N5_Å": 2.26, "bonded": "N to 1 Si"}, "after": {"eV_against_the_top_on_the_structures_mesh": -2.08, "parting_C1–N5_Å": 4.39, "bonded": "C to 1 Si; N to 1 Si"}}, "at_the_top": {"bonds_to_the_slab_Å": {"N5–Si(s)": [1.83]}, "own_bonds_Å": {"C1–H2": 1.08, "C1–H3": 1.08, "C1–H4": 1.09, "N5–H6": 1.02, "N5–H7": 1.02}, "bader_charge_e": -0.46, "bader_charges_e": {"C1": -0.09, "H2": 0.07, "H3": 0.07, "H4": 0.06, "N5": -1.3, "H6": 0.37, "H7": 0.37}, "work_function_eV": {"clean": 4.68, "with_it": 4.05}, "largest_move_of_a_slab_atom_Å": 0.33, "wavenumbers_cm-1": "488i 110 138 153 165 206 438 464 658 684 772 828 845 1319 1355 1501 3007 3185 3240 3347 3450", "structure_Å": "C1 0.00 0.00 1.96; H2 0.42 0.65 1.21; H3 -0.82 -0.67 1.73; H4 0.46 -0.03 2.95; N5 -1.61 1.58 2.00; H6 -2.38 1.17 2.55; H7 -1.19 2.34 2.54; Si(s) -1.96 1.95 0.24"}}, "notes": ["No barrier was sought between the gas and its adsorbed state."], "run_times": ["a search for a fragment's poses with the learned potential PET-MAD (79 atoms): 164 s on 16 vCPUs (AMD EPYC).", "a search for a step's saddles with the learned potential PET-MAD (79 atoms): 2,394 s on 16 vCPUs (AMD EPYC).", "rev-vdW-DF2 search for a saddle and its ends in our DFT code, with the learned potential PET-MAD choosing the steps (79 atoms): 1,044 s on 16 vCPUs (AMD EPYC).", "rev-vdW-DF2 relaxation of a slab in our DFT code (72 atoms): 25 s on 16 vCPUs (AMD EPYC).", "rev-vdW-DF2 single point on a slab in our DFT code, with a search for lower electronic states, 3 runs (72 to 79 atoms): 14 to 272 s each on 16 vCPUs (AMD EPYC).", "r²SCAN+rVV10 single point on a slab in our DFT code, with a search for lower electronic states, 2 runs (72 to 79 atoms): 85 to 220 s each on 16 vCPUs (AMD EPYC).", "optB88-vdW single point on a slab in our DFT code, with a search for lower electronic states, 2 runs (72 to 79 atoms): 27 to 52 s each on 16 vCPUs (AMD EPYC).", "RPBE single point on a slab in our DFT code, with a search for lower electronic states, 2 runs (72 to 79 atoms): 19 to 62 s each on 16 vCPUs (AMD EPYC).", "searches for saddles and their ends with a learned potential, and not DFT (79 atoms): 29 s on one shared H100.", "rev-vdW-DF2 force constants of an adsorbate by finite differences in our DFT code, 2 runs (79 atoms): 241 to 248 s each on 16 vCPUs (AMD EPYC)."]}